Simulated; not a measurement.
{"formula": "K2PbCuF8", "space_group": "P-1", "property": "magnetic ground state among collinear orders", "method": {"name": "r²SCAN", "program": "dft", "known_error": "On insulators without a U in our tests, it told rightly whether a magnet has a net moment or is an antiferromagnet in 124 of 135, missed measured ordered moments by 0.4 μB on average, and gave an order to 9 of 22 that really have none. Its competing phases and elements may have used any of our builds. Put on one zero, their energies agreed within 0.13 meV per atom in nine of ten, but about one magnetic run in fifty ended in another state."}, "notes": ["The moments are spins alone, and a site's is that within a sphere whose radius is about 0.4 of its atom's shortest bond.", "A label such as F1 counts that element's sites, in the structure's order.", "The values with spin–orbit coupling rest on a further run, with no atom moved and the spins started along c. All the others leave it out."], "caution": "Some of these results are doubtful; see the notes after them.", "structure": {"cell": {"a": 4.776, "b": 5.825, "c": 7.465, "alpha": 82.8, "beta": 86.74, "gamma": 84.67}, "sites": [["K", "2i", 0.4062, 0.4859, 0.2593], ["Pb", "1a", 0, 0, 0], ["Cu", "1b", 0, 0, 0.5], ["F", "2i", 0.1217, 0.1039, 0.2504], ["F", "2i", 0.1246, 0.2897, 0.8397], ["F", "2i", 0.2607, 0.7517, 0.5072], ["F", "2i", 0.371, 0.8011, 0.9649]], "relaxed_in": "r²SCAN", "starting_structure": "a calculated one from the Alexandria database"}, "values": {"magnetic_order": "ferromagnetic", "kind_of_order_is_decided_in_this_method": false, "net_moment_μB_per_formula_unit": 1.0, "magnetisation_T": 0.057, "site_moments_μB": {"Cu": 0.73, "F1": 0.05, "F3": 0.06}, "with_spin_orbit": {"sizes_of_spin_moments_μB": {"Cu": 0.73}, "net_spin_moment_μB_per_formula_unit": 1.0}, "without_it_on_the_same_k_points": {"sizes_of_spin_moments_μB": {"Cu": 0.73}, "net_spin_moment_μB_per_formula_unit": 1.0}, "list_of_orders": [{"order": "spins opposed in all of the Cu–Cu pairs at 4.78 Å, none at 5.82 Å and none at 7.47 Å", "energy_meV_per_magnetic_atom": -0.1}, {"order": "spins opposed in none of the Cu–Cu pairs at 4.78 Å, all at 5.82 Å and none at 7.47 Å", "energy_meV_per_magnetic_atom": 0.0}, {"order": "spins opposed in all of the Cu–Cu pairs at 4.78 Å, all at 5.82 Å and none at 7.47 Å", "energy_meV_per_magnetic_atom": 0.0}, {"order": "parallel spins", "energy_meV_per_magnetic_atom": 0}]}, "ground_state": {"method": "r²SCAN", "program": "dft", "energy_above_hull_meV_per_atom": 56}, "notes_on_the_results": {"notes": ["By their coarse meshes of k-points, the list's energies can be several meV off.", "The lowest orders that were compared lie within 1 meV per magnetic atom of each other, so in this method the crystal would order only below about 10 K, if at all, unless other pairs of spins couple more strongly.", "The magnetic order is undecided, since the lowest states are too close to rank with confidence. One of them has opposed spins and no net moment, and the values are for another.", "No state is clearly lower than this one, of those found from nine collinear starts. The list's distances and energies, per Cu, are from rougher runs with fewer k-points, on the structure relaxed from parallel spins. With the full k-points, and relaxed only where that promised a gain, the best other state lies 0.1 meV per Cu lower. That is so slight that parallel spins are shown by convention. The gap depends on the order: in r²SCAN and on the same k-points, another state, with opposed spins and no net moment, has a gap that is 0.13 eV wider. The list leaves out further states, from 0.0 up.", "Without a U, the gap in r²SCAN of a compound with moments on an open d shell can be several times too narrow."]}}